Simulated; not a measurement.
{"defect": "one of the stack's own Si–Si bonds", "passivant": "H and NH₂", "place": "1.2 Å into the Si from interface 1, Si(001) under nitrided SiO₂", "stack": "nitrided SiO₂ on Si(001)", "series": ["the passivants of one bond (at Si128–Si129, one of the stack's own Si–Si bonds) in a stack of nitrided SiO₂ on Si(001), by the passivant"], "model": "The clean cell has 262 atoms and is 12.2 × 12.2 Å in the plane. It repeats 18 Å of Si and 12 Å of amorphous SiO₂, with no vacuum. In the plane the Si has r²SCAN's lattice constant (a = 5.444 Å). The film is one small, fully bonded network of about 2.3 g/cm³, which stands in for the glass. It has six N atoms near interface 1 and three near interface 2, but its band edges and permittivity are taken as the pure oxide's. The channel's atoms with one, two and three bonds to O or N number 4, 4 and 2 at interface 1, and 4, 6 and 1 at interface 2. The cell is one of 48 networks that were annealed by switching bonds under a model of springs, with five H atoms on chosen sorts of site. The learned potential PET-MAD relaxed the lowest, and r²SCAN chose among eight for a low energy, a clean gap, a small field in the channel and a usual density. The cell was aged until 47 anneals and pushes with PET-MAD proposed nothing that r²SCAN put 0.01 eV lower. r²SCAN then relaxed its atoms and its period. A real interface has many local structures, and this is only one.", "method": "Plane-wave PAW DFT in our DFT code, with waves that fade out about a cutoff of 510 eV and end at 561, the one k-point (¼, ¼, ¼) and 0.01 eV of Gaussian smearing. The meta-GGA r²SCAN and the screened hybrid HSE06 each relaxed all the atoms, at a fixed lattice. The learned potential PET-MAD, which knows no charge, relaxed 44 starts of the bare defect and 74 with the passivant, and proposed their forms. Rough neutral single points, and then the relaxed states' orbitals, suggested which charges could be stable with the Fermi level between about -1.6 and 2.7 eV on HSE06's scale below. No charge past ±4 was tried, nor past ±2 in a cell that differs from the clean one only by an O atom or an added H. r²SCAN relaxed the likeliest forms, and any that were built by rule, with the charge +2, +1 or 0 when bare and +2, +1, 0, −1 or −2 with the passivant. In each charge that the bare defect or the passivated one held, it also relaxed any new form among the lowest two that another learned potential found from those forms and 32 or more distortions. For the bare and the passivated defect that search had two rounds, whose starts and forms are counted together, repeats included. The second had more and other distortions, and handed up to twice as many forms to r²SCAN. HSE06 relaxed the lowest of them, and further starts. Each charge's lowest state was then solved again with a free spin and a search for lower electronic states. A charge counts only if it stays at the defect, and its periodic images are removed by this study's own solution of Komsa and Pasquarello's model for layered dielectrics. The single points are only of the charges that HSE06 holds. So small a cell can't show a shallow level. A layer's band edges are calculated apart, in the same functional on a k-mesh, and lined up by the potential at its inner atoms. They are the bulk material's, and lack a thin layer's confinement, though a monolayer's are those of the lone sheet. A crystal's have r²SCAN's shift from spin–orbit coupling, which nothing else has, and a glass's lie in the tails of its bands. No energy has vibrations or temperature.", "known_errors": "Against 10 measured activation energies of H₂'s reaction with dangling bonds and of the H's loss, with zero-point terms, HSE06 was 0.35 eV off on average (16% of their size). That missed our marks, but beat predicting no change between like cases. The others' mean misses were: HISS 0.36 eV (17%), r²SCAN 0.39 eV (18%). At the Si and Ge of a channel, its barriers counted from H₂ in the gas were on average 0.33 eV too low (21%), and its energies to free an H atom 0.48 eV too high (18%). Some of the measured barriers count from H₂ dissolved in the oxide, which could move that first error by 0.1 eV (6%) either way. Those are all in Si, SiGe, SiC or SiO₂, and no other material's, passivant's or step's energy was checked. r²SCAN's anharmonic X–H stretches were on average 2.6% from 12 measured ones, some of them on free surfaces. That failed our check, as it did no better between like cases than predicting no change. Against 10 measured levels of dangling bonds at Si and SiC under SiO₂, HSE06 was 0.58 eV off on average (28% of the gap). That failed our check, as it did no better between like cases than predicting no change. On Si its +1/0 levels were on average 0.31 eV too low (28%), and its 0/−1 levels 0.13 eV too high (12%). On SiC those of a C adatom over a second-layer C, which may not be the measured centre, were 2.01 eV too high (62%). Against 46 measured levels of main-group defects in bulk crystals, placed in the middle of such stacks' channels, HSE06 gave a value for 43, and was 0.13 eV off on average (7% of the gap). That missed our marks, but beat predicting no change between like cases. Against 24 measured levels of transition metals placed likewise, HSE06 was 0.18 eV off on average (13% of the gap). That passed our check. Against 9 measured levels in insulators, which are less surely assigned, HSE06 gave a value for 7, and was 0.54 eV off on average (8% of the insulator's calculated gap), mostly too low. That missed our marks, but beat predicting no change between like cases. Against 36 measured valence offsets at insulators, HSE06 was 0.73 eV off on average (36% of their size), mostly too low. That missed our marks, but beat predicting no change between like cases. HSE06's isotropic hyperfine couplings were a median of 22% from 9 measured ones. That missed our marks, but beat predicting no change between like cases. A 4×4 k-mesh moved r²SCAN's formation energies of seven defects by up to 0.03 eV (about 1%) in a stack on Si that is 12 Å wide, and a Si vacancy's by 0.18 eV (about 5%) in one of 11 Å. The search for forms had one round unless the method says two, and it can miss a lower one, above all in a glass. After one round, a harder search put some charge over 0.1 eV lower in r²SCAN in 18 of 70 random defects, by 0.55 eV on average (19% of those formation energies) and up to 1.3. After two, a third round did so in 8 of 50 others, by 0.47 eV on average (23% of those formation energies) and up to 1.0. A state with fewer than two unpaired electrons had our DFT code's light search for lower electronic states, and its standard one lowered none of 180 such states. In 139 defects, VASP's r²SCAN levels on the same structures differed by 0.02 eV on average (0.8% of the first layer's HSE06 gap). In 73 cases drawn at random, a wider search from another seed found a passivated form over 0.1 eV lower in r²SCAN for 21, by up to 3.44 eV (74% of its binding energy). In 69 cases, VASP's r²SCAN binding energy on the same structures differed by 0.03 eV on average (0.5%).", "notes": ["In each charge the search preferred forms in which each group stays whole. One with other bonds can be lower.", "Bare: Other charges were tried only in r²SCAN, which gave none that HSE06 took up. This cell can't show a shallow level.", "With the passivant: At a level outside the gap of Si, one of the two charges would in time give its carrier to those bands. It stays at the defect here, since this thin cell's gap is wider or its own atoms hold it."], "conventions": "Edges, levels and orbitals count from each functional's own valence edge of Si, where that layer comes nearest to the bare defect. A built-in field makes that edge vary with depth, which moves any energy that changes the charge. A binding energy is what it takes to remove the passivant, and a reaction energy is negative where passivation gives energy off. An energy at an edge or at mid-gap has the Fermi level there in Si, and each defect in its lowest held charge. Atoms keep their numbers in the clean stack, added ones follow those, and z runs across the layers. Each near atom is at its periodic image nearest the defect, so a bond may cross the cell's edge. An IAO charge is an atom's charge in our DFT code's intrinsic atomic orbitals.", "band_edges_eV": {"HSE06": {"Si": {"valence": 0.0, "conduction": 1.13}, "amorphous SiO₂": {"valence": -3.81, "conduction": 3.66}}, "HISS": {"Si": {"valence": 0.0, "conduction": 1.41}, "amorphous SiO₂": {"valence": -4.31, "conduction": 4.23}}, "TASK": {"Si": {"valence": 0.0, "conduction": 1.0}, "amorphous SiO₂": {"valence": -3.62, "conduction": 4.88}}, "r²SCAN": {"Si": {"valence": 0.0, "conduction": 0.76}, "amorphous SiO₂": {"valence": -3.22, "conduction": 3.14}}, "G₀W₀ from HSE06, in the bulk crystal, on HSE06's scale, with no like correction to the defect's levels": {"known_error": "G₀W₀'s edges aren't shown to be better than the hybrids'. It has no vertex terms or vibrations, its gap of Si is 1.41 eV, or 26% over the 1.12 measured at room temperature, and a start from r²SCAN made seven crystals' gaps 6 to 15% narrower.", "Si": {"valence": -0.55, "conduction": 0.86}}}, "binding_energy_eV": {"against a free H atom and a free NH₂ radical": {"with both in charge 0": {"HSE06": 4.6, "HISS": 4.72, "r²SCAN": 4.79}, "at the valence edge": {"HSE06": 4.6, "HISS": 4.72, "r²SCAN": 4.79}, "at mid-gap": {"HSE06": 4.6, "HISS": 4.72, "r²SCAN": 4.79}, "at the conduction edge": {"HSE06": 4.6, "HISS": 4.72, "r²SCAN": 4.79}}}, "reaction_energy_at_mid-gap_eV": {"exchanging atoms with H₂ molecules and N₂ molecules": {"HSE06": -0.86, "HISS": -1.1, "r²SCAN": -0.98}, "from NH₃": {"HSE06": 0.25, "HISS": 0.12, "r²SCAN": 0.01}}, "effect on the gap of Si": {"bare, it is neutral across the gap; with the passivant, it is neutral across the gap": ["HSE06", "HISS", "TASK", "r²SCAN"]}, "lowest_held_charges_as_the_Fermi_level_rises_through_that_gap": {"bare": {"HSE06": ["0"], "HISS": ["0"], "TASK": ["0"], "r²SCAN": ["0"]}, "passivated": {"HSE06": ["0"], "HISS": ["0"], "TASK": ["0"], "r²SCAN": ["0"]}}, "charge_transition_levels_eV": {"bare": "No deep level was found.", "passivated": {"+2/+1, which are never the lowest together in HSE06": {"HSE06": 0.25, "HISS": 0.36, "TASK": -0.01, "r²SCAN": 0.0}, "+2/0": {"HSE06": -0.19, "HISS": -0.02, "TASK": -0.58, "r²SCAN": -0.43}, "+1/0, which are never the lowest together in HSE06": {"HSE06": -0.62, "HISS": -0.41, "TASK": -1.15, "r²SCAN": -0.86}}}, "agreement_of_the_functionals": {"spread_of_the_binding_energy_at_mid-gap": "0.19 eV, or 4% of HSE06's binding energy", "all_give_the_reaction_with_the_elements_one_sign": true}, "bare_at_mid-gap_in_HSE06": [{"charge": "0", "net_spin_moment_mu_B": 0, "atoms": [{"atom": "Si128", "bonds_angstrom": {"N142": 1.764, "Si117": 2.351, "Si112": 2.376, "Si129": 2.515}, "bond_angles_degrees": [102.6, 103.7, 104.7, 107.9, 115.4, 120.9], "iao_charge": 0.41, "iao_charge_in_the_clean_stack": 0.41}, {"atom": "Si129", "bonds_angstrom": {"O240": 1.678, "Si118": 2.355, "Si119": 2.355, "Si128": 2.515}, "bond_angles_degrees": [103.4, 105.1, 108.6, 108.7, 109.7, 120.7], "iao_charge": 0.53, "iao_charge_in_the_clean_stack": 0.53}], "distances_across_the_defect_angstrom": {"Si128–Si129": 2.51}, "largest_move_of_a_host_atom_angstrom": {"within 5 Å": 0.0, "beyond": 0.0}, "included_correction_for_periodic_images_eV": 0.0}], "passivated_in_HSE06": [{"charge": "+2", "net_spin_moment_mu_B": 0, "atoms": [{"atom": "H263", "bonds_angstrom": {"Si129": 1.485}, "iao_charge": -0.15}, {"atom": "N264", "bonds_angstrom": {"H265": 1.019, "H266": 1.021, "Si129": 1.81, "Si119": 1.894}, "bond_angles_degrees": [106.2, 107.7, 108.1, 109.4, 112.0, 113.2], "iao_charge": -0.78}, {"atom": "H265", "bonds_angstrom": {"N264": 1.019}, "iao_charge": 0.32}, {"atom": "H266", "bonds_angstrom": {"N264": 1.021}, "iao_charge": 0.34}, {"atom": "Si128", "bonds_angstrom": {"H132": 1.676, "N142": 1.714, "Si117": 2.312, "Si112": 2.394}, "bond_angles_degrees": [95.1, 96.4, 101.4, 113.1, 114.7, 127.1], "iao_charge": 0.66, "iao_charge_in_the_clean_stack": 0.41}, {"atom": "Si129", "bonds_angstrom": {"H263": 1.485, "O240": 1.607, "N264": 1.81, "Si118": 2.306}, "bond_angles_degrees": [100.1, 100.6, 104.8, 111.1, 114.8, 122.7], "iao_charge": 1.03, "iao_charge_in_the_clean_stack": 0.53}, {"atom": "Si119", "bonds_angstrom": {"N264": 1.894, "Si110": 2.319, "Si121": 2.339, "Si109": 2.38}, "bond_angles_degrees": [91.9, 101.1, 109.0, 113.5, 116.9, 121.0], "iao_charge": 0.23, "iao_charge_in_the_clean_stack": -0.13}], "distances_across_the_defect_angstrom": {"Si128–Si129": 4.79}, "new_bonds_angstrom": {"Si119–N264": 1.89, "Si128–H132": 1.68, "Si129–H263": 1.48, "Si129–N264": 1.81, "N264–H265": 1.02, "N264–H266": 1.02}, "broken_bonds_angstrom": {"Si119–Si129": 3.07, "Si128–Si129": 4.79}, "largest_move_of_a_host_atom_angstrom": {"within 5 Å": 1.29, "beyond": 0.12}, "localised_orbitals": [{"eV": 0.45, "spin": "both", "filling": 0.0, "share_on_the_near_atoms": 0.54, "largest_shares": {"Si130": 0.17, "Si128": 0.16, "H132": 0.11, "H265": 0.05}}], "included_correction_for_periodic_images_eV": 0.31}, {"charge": "+1", "net_spin_moment_mu_B": 1, "atoms": [{"atom": "H263", "bonds_angstrom": {"Si129": 1.485}, "iao_charge": -0.15}, {"atom": "N264", "bonds_angstrom": {"H266": 1.021, "H265": 1.042, "Si129": 1.797, "Si119": 1.873}, "bond_angles_degrees": [106.7, 108.5, 108.9, 109.3, 109.7, 113.5], "iao_charge": -0.79}, {"atom": "H265", "bonds_angstrom": {"N264": 1.042}, "iao_charge": 0.28}, {"atom": "H266", "bonds_angstrom": {"N264": 1.021}, "iao_charge": 0.34}, {"atom": "Si128", "bonds_angstrom": {"N142": 1.737, "Si117": 2.297, "Si112": 2.355}, "bond_angles_degrees": [111.0, 115.0, 128.2], "iao_charge": 0.36, "iao_charge_in_the_clean_stack": 0.41}, {"atom": "Si129", "bonds_angstrom": {"H263": 1.485, "O240": 1.608, "N264": 1.797, "Si118": 2.307}, "bond_angles_degrees": [100.4, 100.8, 105.5, 110.9, 115.6, 121.2], "iao_charge": 1.03, "iao_charge_in_the_clean_stack": 0.53}, {"atom": "Si119", "bonds_angstrom": {"N264": 1.873, "Si110": 2.321, "Si121": 2.341, "Si109": 2.378}, "bond_angles_degrees": [91.8, 102.8, 108.4, 113.5, 115.9, 121.2], "iao_charge": 0.24, "iao_charge_in_the_clean_stack": -0.13}], "distances_across_the_defect_angstrom": {"Si128–Si129": 4.23}, "new_bonds_angstrom": {"Si119–N264": 1.87, "Si129–H263": 1.49, "Si129–N264": 1.8, "N264–H265": 1.04, "N264–H266": 1.02}, "broken_bonds_angstrom": {"Si119–Si129": 3.07, "Si128–Si129": 4.23}, "largest_move_of_a_host_atom_angstrom": {"within 5 Å": 1.32, "beyond": 0.14}, "hirshfeld_spins": {"Si128": 0.44}, "hyperfine_couplings_MHz": [{"atom": "Si128", "isotope": "Si-29", "isotropic": -138.6, "principal_values": [-259.7, -79.3, -76.7]}, {"atom": "N264", "isotope": "N-14", "isotropic": 26.1, "principal_values": [23.8, 23.9, 30.6]}, {"atom": "H265", "isotope": "H-1", "isotropic": -10.0, "principal_values": [-26.7, -25.9, 22.7]}, {"atom": "N142", "isotope": "N-14", "isotropic": 8.9, "principal_values": [6.1, 6.4, 14.1]}], "localised_orbitals": [{"eV": -0.47, "spin": "up", "filling": 1.0, "share_on_the_near_atoms": 0.52, "largest_shares": {"Si128": 0.2, "H265": 0.09, "Si117": 0.04, "N142": 0.04}}, {"eV": 0.93, "spin": "down", "filling": 0.0, "share_on_the_near_atoms": 0.65, "largest_shares": {"Si128": 0.23, "H265": 0.12, "Si117": 0.04, "Si112": 0.04}}], "included_correction_for_periodic_images_eV": 0.08}, {"charge": "0", "net_spin_moment_mu_B": 0, "atoms": [{"atom": "H263", "bonds_angstrom": {"Si129": 1.56}, "iao_charge": -0.21}, {"atom": "N264", "bonds_angstrom": {"H266": 1.011, "H265": 1.015, "Si128": 1.804}, "bond_angles_degrees": [104.0, 106.0, 107.1], "iao_charge": -0.83}, {"atom": "H265", "bonds_angstrom": {"N264": 1.015}, "iao_charge": 0.29}, {"atom": "H266", "bonds_angstrom": {"N264": 1.011}, "iao_charge": 0.3}, {"atom": "Si128", "bonds_angstrom": {"N142": 1.755, "N264": 1.804, "Si117": 2.346, "Si112": 2.366}, "bond_angles_degrees": [93.9, 99.8, 104.4, 109.7, 118.1, 131.1], "iao_charge": 0.8, "iao_charge_in_the_clean_stack": 0.41}, {"atom": "Si129", "bonds_angstrom": {"H263": 1.56, "O240": 1.663, "Si118": 2.338, "Si119": 2.343}, "bond_angles_degrees": [92.5, 93.0, 94.3, 113.0, 116.6, 129.5], "iao_charge": 0.73, "iao_charge_in_the_clean_stack": 0.53}], "distances_across_the_defect_angstrom": {"Si128–Si129": 3.81}, "new_bonds_angstrom": {"Si128–N264": 1.8, "Si129–H263": 1.56, "N264–H265": 1.02, "N264–H266": 1.01}, "broken_bonds_angstrom": {"Si128–Si129": 3.81}, "largest_move_of_a_host_atom_angstrom": {"within 5 Å": 1.0, "beyond": 0.09}, "included_correction_for_periodic_images_eV": 0.0, "near_atoms_angstrom": {"N264": [0.33, -0.65, 0.17], "H265": [1.27, -0.29, 0.04], "H266": [0.2, -0.65, 1.18], "Si129": [-0.82, 1.25, -0.42], "O240": [-1.07, 1.35, 1.23], "Si128": [0.34, -2.38, -0.33], "Si119": [1.14, 1.59, -1.65], "O228": [-1.65, -1.03, 2.18], "Si174": [-1.6, 0.58, 2.53], "Si118": [-2.54, 0.3, -1.68], "H263": [-1.31, 2.72, -0.64], "N142": [0.03, -3.14, 1.23], "Si110": [1.7, -0.31, -2.96], "Si112": [2.33, -2.18, -1.59], "O252": [3.55, 0.25, 0.15], "Si121": [3.14, 1.77, -0.39], "Si157": [-1.45, -2.67, 2.06], "Si117": [-1.4, -3.14, -1.71], "Si123": [4.11, -1.23, -0.34], "O210": [1.39, -2.63, 3.36], "Si109": [0.53, 3.39, -3.01], "Si160": [1.27, -3.8, 2.23], "Si106": [-3.19, 2.15, -2.96], "H132": [0.92, -4.86, -0.13], "Si126": [-1.98, 4.8, -0.32], "Si120": [-0.13, 5.18, -1.67], "Si115": [-3.76, 3.95, -1.56]}}], "hydrogen's_vibrations_in_r²SCAN": {"charge": "0", "stretches_with_only_that_bond's_atoms_moving_per_cm": [{"bond": "Si129–H263", "length_angstrom": 1.557, "with_H": {"harmonic": 1745, "anharmonic_fundamental": 1657}, "with_D": {"harmonic": 1256, "anharmonic_fundamental": 1208}}, {"bond": "N264–H266", "length_angstrom": 1.013, "with_H": {"harmonic": 3528, "anharmonic_fundamental": 3382}, "with_D": {"harmonic": 2578, "anharmonic_fundamental": 2499}}]}, "higher_forms_with_the_passivant": {"charge +2": {"r²SCAN": [{"eV_higher": 0.07, "net_spin_moment_mu_B": 0, "new_bonds_angstrom": {"Si119–H263": 1.69, "Si128–N264": 1.95, "Si129–H263": 1.57, "Si129–N264": 1.83, "N264–H265": 1.02, "N264–H266": 1.02}, "broken_bonds_angstrom": {"Si119–Si129": 3.03, "Si128–Si129": 3.38}}, {"eV_higher": 0.15, "net_spin_moment_mu_B": 0, "new_bonds_angstrom": {"Si118–H263": 1.68, "Si128–N264": 1.97, "Si129–H263": 1.57, "Si129–N264": 1.81, "N264–H265": 1.03, "N264–H266": 1.02}, "broken_bonds_angstrom": {"Si118–Si129": 3.15, "Si128–Si129": 3.33}}, {"eV_higher": 0.57, "net_spin_moment_mu_B": 0, "new_bonds_angstrom": {"Si128–N264": 1.94, "Si129–N264": 1.83, "O240–H263": 0.98, "N264–H265": 1.02, "N264–H266": 1.02}, "broken_bonds_angstrom": {"Si128–Si129": 3.35}}]}, "charge 0": {"r²SCAN": [{"eV_higher": 0.6, "net_spin_moment_mu_B": 0, "new_bonds_angstrom": {"Si128–H263": 1.55, "Si129–N264": 1.76, "N264–H265": 1.01, "N264–H266": 1.01}, "broken_bonds_angstrom": {"Si128–Si129": 3.34}}, {"eV_higher": 0.8, "net_spin_moment_mu_B": 0, "new_bonds_angstrom": {"Si128–N264": 1.89, "Si129–H263": 1.6, "Si129–N264": 1.95, "N264–H265": 1.02, "N264–H266": 1.02}, "broken_bonds_angstrom": {"Si128–Si129": 3.01}}]}}, "charges_tried_and_not_held_with_the_passivant": {"r²SCAN": {"−1": "an electron lay in the stack's own empty states, wholly or in part", "−2": "an electron lay in the stack's own empty states, wholly or in part"}}, "run_times": ["r²SCAN relaxation in our DFT code, 6 runs (262 atoms): 54 to 420 s each on 16 vCPUs (AMD EPYC, Intel Xeon).", "search of the defect's forms with the learned potential PET-MAD, 4 runs (262 to 266 atoms): 336 to 819 s each on 16 vCPUs (AMD EPYC, Intel Xeon).", "r²SCAN single point with a search for lower states in our DFT code, 2 runs (262 atoms): 113 to 115 s each on 16 vCPUs (AMD EPYC).", "r²SCAN rough single points on the proposed forms in our DFT code, 10 runs (262 to 266 atoms): 38 to 251 s each on 16 vCPUs (AMD EPYC, AMD EPYC 9755, Intel Xeon, Intel Xeon 6975P-C, Intel Xeon Platinum 8259CL, Intel Xeon Platinum 8488C).", "relaxations with a learned potential, and not DFT, 6 runs (262 to 266 atoms): 5 to 23 s each on one shared H100.", "HSE06 relaxation in our DFT code, 2 runs (262 atoms): 13 to 19 s each on one H200.", "HSE06 single point with a search for lower states in our DFT code, 2 runs (262 atoms): 33 to 37 s each on one H200.", "HISS single point with a search for lower states in our DFT code, 2 runs (262 atoms): 49 to 62 s each on one H200.", "TASK single point with a search for lower states in our DFT code, 2 runs (262 atoms): 124 to 135 s each on 16 vCPUs (AMD EPYC).", "r²SCAN relaxation in our DFT code, 22 runs (266 atoms): 11 to 41 s each on one H100.", "r²SCAN single point with a search for lower states in our DFT code, 4 runs (266 atoms): 12 to 15 s each on one H100.", "HSE06 relaxation in our DFT code, 4 runs (266 atoms): 15 to 29 s each on one H100.", "HSE06 single point with a search for lower states in our DFT code, 3 runs (266 atoms): 40 to 49 s each on one H100.", "HISS single point with a search for lower states in our DFT code, 3 runs (266 atoms): 50 to 55 s each on one H100.", "TASK single point with a search for lower states in our DFT code, 3 runs (266 atoms): 13 to 17 s each on one H100.", "r²SCAN displacements of hydrogen in our DFT code (266 atoms): 871 s on 16 vCPUs (AMD EPYC 9755)."]}